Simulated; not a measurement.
{"formula": "Ho3GaO6", "space_group": "Cmc2_1", "property": "electric field gradients and quadrupole couplings", "method": {"name": "r²SCAN", "program": "our DFT code", "known_error": "In our tests on 74 crystals, 83 quadrupole couplings of various elements lay typically 10% from the measured ones, and within 25% four times in five, though small ones can be far off."}, "notes": ["The gradients are for atoms at rest. Vzz is the tensor's principal value of largest size. A coupling is the size of eQVzz/h, for the isotope's tabulated quadrupole moment Q (Stone, IAEA, INDC(NDS)-0833, 2021). A site's number counts its element's sites in the structure's order.", "Any hyperfine field from the 4f moments of Ho is left out.", "The remaining notes are on the crystal's structure and ground state.", "Ho is calculated as trivalent, with its 4f electrons held in the core, so their moment and levels are left out. Its PAW file is pslibrary's, regenerated with an added f projector that was set by agreement with VASP.", "The gap in r²SCAN is usually too narrow, but the 4f levels that are left out, above all Pr's and Tb's, can really lie inside a wide gap, and make the real one narrower still."], "values": {"sites": {"Ho1": {"Vzz_1e21_V_per_m2": null}, "Ho2": {"Vzz_1e21_V_per_m2": null}, "Ga": {"Vzz_1e21_V_per_m2": -4.8, "asymmetry": 0.25, "Vzz_axis": "towards a neighbouring O", "isotope": "69Ga", "quadrupole_coupling_size_MHz": 19.9, "highest_NQR_line_MHz": 10.0}, "O1": {"Vzz_1e21_V_per_m2": 7.97, "asymmetry": 0.08, "isotope": "17O", "quadrupole_coupling_size_MHz": 4.93, "highest_NQR_line_MHz": 1.48}, "O2": {"Vzz_1e21_V_per_m2": 4.17, "asymmetry": 0.17, "isotope": "17O", "quadrupole_coupling_size_MHz": 2.58, "highest_NQR_line_MHz": 0.771}, "O3": {"Vzz_1e21_V_per_m2": 5.38, "asymmetry": 0.22, "isotope": "17O", "quadrupole_coupling_size_MHz": 3.33, "highest_NQR_line_MHz": 0.99}, "O4": {"Vzz_1e21_V_per_m2": -1.36, "asymmetry": 0.43, "isotope": "17O", "quadrupole_coupling_size_MHz": 0.839, "highest_NQR_line_MHz": 0.244}}}, "structure": {"cell": {"a": 8.776, "b": 10.999, "c": 5.372}, "sites": [["Ho", "4a", 0, 0.102, 0], ["Ho", "8b", 0.1929, 0.3949, 0.0484], ["Ga", "4a", 0, 0.3067, 0.5787], ["O", "4a", 0, 0.284, 0.2409], ["O", "4a", 0, 0.4614, 0.7228], ["O", "8b", 0.1585, 0.236, 0.7585], ["O", "8b", 0.1604, 0.0169, 0.2749]], "relaxed_in": "r²SCAN", "starting_structure": "a measured one from the Crystallography Open Database"}, "ground_state": {"method": "r²SCAN", "program": "our DFT code", "energy_above_hull_meV_per_atom": 0, "magnetic_order_without_4f_moments": "none"}, "notes_on_the_results": {"notes": ["In 10²¹ V/m², Vzz comes out as −4.09 (asymmetry 0.62) at Ho1 and −17.4 (asymmetry 0.71) at Ho2. That isn't given as a value, since the 4f electrons are frozen as a round shell, which leaves out their own gradient.", "By Löwdin's projections, Ga's p orbital along the axis of Vzz holds 0.48 electrons, and the two across it 0.44 each on average. These counts move charge from anions to cations, so they compare only between sites with like neighbours, and to about 0.03 electron. In our tests an imbalance of under 0.2 electron followed the gradient poorly."]}, "run_times": {"this_property": ["Our DFT code, r²SCAN single point with electric field gradients (20 atoms, 180 k-points): 33 s on 4 vCPUs (AMD EPYC).", "Our DFT code, r²SCAN single point (20 atoms, 180 k-points): 47 s on 4 vCPUs (AMD EPYC).", "Together these used 5.3 vCPU-minutes."]}}